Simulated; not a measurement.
{"formula": "MoPd", "space_group": "Pmma", "property": "plasma frequency and Fermi velocity", "method": {"name": "r²SCAN", "program": "The DFT code and BoltzTraP2 26.3.1", "known_error": "In our tests on 28 metals, its plasma frequencies missed the measured ones by 13% in the median and were mostly too high, most of all in the magnets Fe and FeSn, at 1.7 and 2.6 times the measured."}, "notes": ["BoltzTraP2 interpolated the bands from 1400 irreducible k-points. The sums over the Fermi surface are at 300 K, without spin–orbit coupling. The plasma frequency is Drude's, unscreened. All electrons are taken to have one mean free path λ, which isn't calculated. Correlations that make electrons heavier are left out."], "values": {"plasma_frequency_eV": 5.42, "rms_fermi_velocity_1e5_m_per_s": 4.72, "resistivity_times_mean_free_path_1e-16_ohm_m2": 8.66, "lowest_plasma_frequency_eV": 3.76, "highest_plasma_frequency_eV": 7.06, "resistivity_times_mean_free_path_along_best_axis_1e-16_ohm_m2": 5.89, "resistivity_times_mean_free_path_along_worst_axis_1e-16_ohm_m2": 15.4}, "structure": {"cell": {"a": 4.454, "b": 2.716, "c": 4.95}, "sites": [["Mo", "2e", 0.25, 0, 0.1579], ["Pd", "2f", 0.25, 0.5, 0.6583]], "relaxed_in": "r²SCAN", "starting_structure": "a calculated one from the Alexandria database"}, "ground_state": {"method": "r²SCAN", "program": "dft", "energy_above_hull_meV_per_atom": 73, "magnetic_order": "none"}, "notes_on_the_results": {"notes": ["The plasma frequency is 7.06 eV along b, 4.92 along a and 3.76 along c, with a root mean square of 5.42. On their own k-mesh, these sums have 0.76 states per eV and atom at the Fermi level.", "The resistivity times λ is 5.89 × 10⁻¹⁶ Ω m² along b, 8.95 along a and 15.4 along c, with a harmonic mean of 8.66."]}, "run_times": {"this_property": ["r²SCAN single point with band energies, 4 runs (4 atoms, 672 k-points): from 6 s (bands at 208 k-points) to 16 s (bands at 320 k-points) on 4 vCPUs, summing to 38 s.", "r²SCAN single point with band energies (4 atoms, 672 k-points, bands at 1,400 k-points): 8 s on 16 vCPUs (AMD EPYC).", "BoltzTraP2, band interpolation and Boltzmann transport, 3 runs (4 atoms): from 12 s (7 bands, 540 irreducible k-points) to 18 s (7 bands, 1,400 irreducible k-points) on 4 vCPUs (AMD EPYC), summing to 43 s.", "Together these used 7.5 vCPU-minutes."]}}